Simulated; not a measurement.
{"formula": "YMn2O5", "space_group": "Pbam", "property": "refractive index and optical absorption", "method": {"name": "r²SCAN+U by independent particles, moved to HSE06's gap, without excitons, local fields, phonons or spin–orbit coupling", "program": "dft", "known_error": "We have no test on magnets, and in our tests on 54 other crystals with direct gaps over 1.2 eV, it missed the refractive index measured below the gap by 3% on average."}, "notes": ["In a magnet one shift for all transitions is crude, and those within an ion's own shell, which colour many such crystals, are missing. Its magnetic order, with its orbitals, has less symmetry than the given structure, and so adds to any difference between polarisations. Domains, or warmth, would average that part out.", "The onsets share the error of HSE06's gap. In our tests on 44 magnetic insulators of 3d metals, HSE06 missed the measured gap, mostly an edge of absorption, by 0.7 eV on average, and was usually too wide.", "The remaining notes are on the crystal's structure and ground state.", "In our tests on oxides, the gap in r²SCAN with a U missed measured ones by 0.5 eV on average, and was about as often too wide as too narrow.", "r²SCAN+U can choose the wrong magnetic order, or give one to a crystal that really has none."], "values": {"refractive_index_at_long_wavelengths": 2.25, "electronic_permittivity": 5.08, "refractive_index_at_589_nm": 2.35, "refractive_index_at_589_nm_by_polarisation": {"along a": 2.24, "along b": 2.38, "along c": 2.42}, "birefringence_at_long_wavelengths": 0.169, "birefringence_at_589_nm": 0.183, "abbe_number": 17, "onset_of_direct_absorption_at_1_per_μm_eV": 3.39, "onset_above_band_gap_eV": 0.31, "onset_of_direct_absorption_at_10_per_μm_eV": 3.7, "direct_absorption_at_589_nm_per_μm": 0, "efficiency_of_an_ideal_solar_cell_0.5_μm_thick_by_direct_absorption_percent": 2.1}, "structure": {"cell": {"a": 7.266, "b": 8.49, "c": 5.686}, "sites": [["Y", "4g", 0.1379, 0.3288, 0], ["Mn", "4e", 0, 0, 0.2548], ["Mn", "4h", 0.0873, 0.6507, 0.5], ["O", "4f", 0, 0.5, 0.2713], ["O", "4g", 0.1624, 0.056, 0], ["O", "4h", 0.1512, 0.0675, 0.5], ["O", "8i", 0.1053, 0.794, 0.2428]], "relaxed_in": "r²SCAN+U (U = 1.7 eV on Mn)", "starting_structure": "a calculated one from the Materials Project"}, "ground_state": {"method": "r²SCAN+U", "program": "dft", "energy_above_hull_meV_per_atom": 0, "magnetic_order": "antiferromagnetic"}, "notes_on_the_results": {"notes": ["Every transition is moved up by 1.32 eV, which makes the least direct gap 3.12 eV, as in HSE06. The band gap in HSE06 is 3.08 eV, and without phonons nothing is absorbed between the two.", "The transition across r²SCAN+U's least direct gap is forbidden or nearly so: its Kane energy 2|p|²/m is under 0.01 eV. The first transition at that point whose mean Kane energy is 1 eV or more lies 1.65 eV higher.", "Some polarisation reaches 1 per μm at 3.28 eV, and at 3.52 eV all of them do, a spread of 0.24 eV. By axis, it is first reached at 3.44 eV along a, 3.52 eV along b and 3.28 eV along c.", "Up to 10 eV, the mean ε₂, smoothed, has a peak of 6.5 at 6.2 eV.", "Sunlight (AM1.5G) offers 1.5 mA/cm² above the band gap of 3.08 eV, of which a film 500 nm thick on a mirror, with no reflection at its front, absorbs 0.8. With only the radiative loss of a perfect absorber with that gap, a film's efficiency would be 2.1%."]}, "run_times": {"this_property": ["HSE06 single point with band energies (64 atoms, 8 k-points, bands at 3 k-points, spin-polarised): 2.4 min on 32 vCPUs (AMD EPYC).", "r²SCAN+U single point with independent-particle optics (64 atoms, 64 k-points, 283 empty bands, spin-polarised): 66 min on 32 vCPUs (AMD EPYC).", "r²SCAN+U single point with independent-particle optics (64 atoms, 64 k-points, 1 k-point for the optics, 205 empty bands, spin-polarised): 8.2 min on 16 vCPUs (AMD EPYC).", "Together these used 39 vCPU-hours."]}}